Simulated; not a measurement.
{"formula": "BaMnTeO6", "space_group": "P312", "property": "electronic permittivity and Born charges", "method": {"name": "HSE06 perturbation theory, with the ions held, on the structure from r²SCAN+U (U = 1.7 eV on Mn), in its magnetic order and averaged over that order's domains", "program": "dft", "known_error": "In our tests of HSE06 on 15 magnetic insulators, beside four in which it gave no value or didn't finish, the electronic permittivity was typically 6% from the measured one, and no crystal's mean error was much over 10%, except in two compounds of Eu, whose values were 20 and 51% too high."}, "notes": ["The indices and the reflectance, at normal incidence, hold well below the gap and above the vibrations, and the polarisability is by Clausius and Mossotti's relation. A single permittivity is a mean over directions, and the single index and the reflectance follow from the mean electronic permittivity. The principal indices are listed lowest first, and the birefringence is their spread.", "Tensors have x along a and y in the plane of a and b, and a Born tensor is that of the atom at its site's listed position, with a row for each direction of the field.", "The structure's stability wasn't tested in HSE06.", "The values leave out spin–orbit coupling.", "The remaining notes are on the crystal's structure and ground state.", "In our tests on oxides, the gap in r²SCAN with a U missed measured ones by 0.5 eV on average, and was about as often too wide as too narrow.", "r²SCAN+U can choose the wrong magnetic order, or give one to a crystal that really has none."], "values": {"electronic_permittivity": 3.81, "refractive_index": 1.95, "principal_refractive_indices": [1.755, 2.044, 2.044], "birefringence": 0.29, "reflectance_below_the_gap": 0.104, "electronic_polarisability_Å3_per_formula_unit": 15.2, "electronic_permittivity_tensor": [[4.18, 0, 0], [0, 4.18, 0], [0, 0, 3.08]], "born_charges_e": [{"site": "Ba", "mean": 2.94, "tensor": [[2.5, 0, 0], [0, 2.5, 0], [0, 0, 3.84]]}, {"site": "Mn", "mean": 3.65, "tensor": [[4.43, 0, 0], [0, 4.43, 0], [0, 0, 2.1]]}, {"site": "Te", "mean": 4.93, "tensor": [[6.18, 0, 0], [0, 6.18, 0], [0, 0, 2.44]]}, {"site": "O", "mean": -1.92, "tensor": [[-2.26, -0.63, 0.08], [-0.89, -2.11, 0.6], [-0.08, 0.52, -1.4]]}]}, "structure": {"cell": {"a": 5.115, "c": 5.824}, "sites": [["Ba", "1a", 0, 0, 0], ["Mn", "1d", "1/3", "2/3", 0.5], ["Te", "1f", "2/3", "1/3", 0.5], ["O", "6l", 0.0028, 0.386, 0.6854]], "relaxed_in": "r²SCAN+U (U = 1.7 eV on Mn)", "starting_structure": "a calculated one from the Alexandria database"}, "ground_state": {"method": "r²SCAN+U", "program": "dft", "energy_above_hull_meV_per_atom": 0, "magnetic_order": "antiferromagnetic"}, "run_times": {"this_property": ["HSE06 single point (18 atoms, 18 k-points, spin-polarised): 23 s on 16 vCPUs (AMD EPYC).", "HSE06 DFPT permittivity and Born charges with their ground state (18 atoms, 18 k-points, further k-points of its own for the field's response, spin-polarised): 2.4 min on 32 vCPUs (AMD EPYC).", "Together these used 84 vCPU-minutes."]}}